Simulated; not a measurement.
{"formula": "YRhF7", "space_group": "P2_1/c", "property": "relaxed structure and formation energy", "method": {"name": "r²SCAN", "program": "dft", "known_error": "On oxides and halides in our tests, it missed measured formation enthalpies by 0.07 eV per atom and volumes by 1% on average. Its competing phases and elements may have used one too. Put on one zero, their energies agreed within 0.13 meV per atom in nine of ten, but about one magnetic run in fifty ended in another state."}, "notes": ["A learned potential took the relaxation's first steps, and DFT finished it. No distortion of lower symmetry was looked for, except any that an order of spins or orbitals brings, so the crystal may be unstable against one.", "The hull is built from a list of measured and predicted phases of these elements, in the same method. Most of those were relaxed by a learned potential and then loosely by DFT, which in a few left the potential's cell as it was.", "In our tests the cohesive energies of 22 transition metals missed by 0.4 eV per atom on average, and a compound carries its elements' errors in proportion.", "A label such as F1 counts that element's sites, in the structure's order.", "The formation energy is relative to hcp Y (ferromagnetic in r²SCAN, unlike the real metal; the moments lower that metal by about 40 meV per Y atom), fcc Rh and F₂ molecules.", "Our list of phases has no other structure of this formula, so none was compared.", "The calculation leaves out spin–orbit coupling, which is strong on Rh, and can change or remove the moments, and with them the order and any gap.", "r²SCAN can choose the wrong magnetic order, or give one to a crystal that really has none."], "caution": "Some of these results are doubtful; see the notes after them.", "structure": {"cell": {"a": 8.779, "b": 5.41, "c": 11.886, "beta": 117.78}, "sites": [["Y", "4e", 0.1885, 0.2458, 0.2677], ["Rh", "4e", 0.2719, 0.7439, 0.0441], ["F", "4e", 0.0295, 0.7436, 0.9507], ["F", "4e", 0.0358, 0.5911, 0.7326], ["F", "4e", 0.2536, 0.5504, 0.1751], ["F", "4e", 0.2707, 0.0342, 0.1327], ["F", "4e", 0.2788, 0.053, 0.4601], ["F", "4e", 0.2949, 0.5562, 0.4168], ["F", "4e", 0.4846, 0.2244, 0.3597]], "relaxed_in": "r²SCAN", "before_relaxation": {"source": "a guess, made by putting other elements into another crystal's structure, and relaxing or resizing it with learned potentials", "space_group": "P2_1/c", "cell": {"a": 8.767, "b": 5.435, "c": 11.839, "beta": 117.8}, "sites": [["Y", "4e", 0.1846, 0.2405, 0.2646], ["Rh", "4e", 0.2747, 0.7429, 0.0443], ["F", "4e", 0.0288, 0.7387, 0.9487], ["F", "4e", 0.0373, 0.6017, 0.7288], ["F", "4e", 0.2576, 0.5515, 0.1741], ["F", "4e", 0.272, 0.0335, 0.1347], ["F", "4e", 0.2832, 0.0539, 0.4589], ["F", "4e", 0.2934, 0.5604, 0.4171], ["F", "4e", 0.48, 0.232, 0.3572]]}}, "values": {"formation_energy_eV_per_atom": -2.932, "energy_above_hull_meV_per_atom": 0, "cohesive_energy_eV_per_atom": 4.68, "band_gap_eV": 0.53, "gap_is_direct": true, "least_direct_gap_eV": 0.53, "density_g_per_cm3": 4.32, "volume_Å3_per_atom": 13.87, "magnetic_order": "antiferromagnetic", "kind_of_order_is_decided_in_this_method": true, "net_moment_μB_per_formula_unit": 0.0, "dimensions_of_bonding": 3, "is_polar": false, "nearest_neighbours_Å": {"Rh–F": 1.89, "Y–F": 2.16}, "neighbours": {"Y": "8 F at 2.16 to 2.40 Å", "Rh": "6 F at 1.89 to 1.94 Å [RhF₆ octahedron]", "F1, F3, F4, F5, F6 and F7": "1 Rh at 1.89 to 1.94 Å and 1 Y at 2.20 to 2.40 Å", "F2": "2 Y at 2.16 and 2.18 Å (145° apart)"}, "lowest_mixture_of_other_formulas": [{"formula": "RhF4", "space_group": "Fdd2", "share_of_atoms": 0.556, "formation_energy_eV_per_atom": -1.646, "structure_is_by_analogy": true}, {"formula": "YF3", "space_group": "Pnma", "share_of_atoms": 0.444, "formation_energy_eV_per_atom": -4.486, "structure_is_from": "the Materials Project"}], "energy_above_that_mixture_meV_per_atom": -24}, "notes_on_the_results": {"notes": ["Through its 8 F, Y shares corners with 2 Y and 6 Rh. Through its 6 F, Rh shares corners with 6 Y.", "The relaxed crystal is itself among the listed phases, one built by analogy with a form of YPtF₇.", "The band gap is direct, at the zone-boundary point k = (0.5, 0.5, 0). The conduction bands are as low at the zone-boundary point k = (0, 0, 0.5), to within 0.01 eV. Here k is in the reciprocal axes of the conventional cell.", "Without a U, the gap in r²SCAN of a compound with moments on an open d shell can be several times too narrow."]}, "run_times": {"relaxation_and_ground_state": ["The learned potential PET-MAD, first guess at the structure, which DFT may not use (36 atoms): 13 s on 4 vCPUs (AMD EPYC).", "r²SCAN single point, 22 runs: from 10 s (36 atoms, 36 k-points, light settings) to 1.8 min (36 atoms, 80 k-points, spin-polarised) on 16 vCPUs (AMD EPYC), summing to 14 min.", "r²SCAN relaxation (36 atoms, 36 k-points, spin-polarised, 11 steps): 71 s on 16 vCPUs (AMD EPYC).", "r²SCAN single point with band energies, 2 runs (36 atoms, 80 k-points, spin-polarised): 1.9 min (bands at 65 k-points) and 2.6 min (bands at 108 k-points) on 16 vCPUs (AMD EPYC).", "Together these used 5.2 vCPU-hours."]}}